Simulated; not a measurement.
{"formula": "NaLaW2O8", "space_group": "I-4", "property": "refractive index and optical absorption", "method": {"name": "r²SCAN by independent particles, moved to HSE06's gap, without excitons, local fields, phonons or spin–orbit coupling", "program": "dft", "known_error": "In our tests on 54 crystals with direct gaps over 1.2 eV, it missed the refractive index measured below the gap by 3% on average, while Abbe numbers were about a quarter too high, and absorption near the edge was often only half the measured."}, "notes": ["If p, d or f levels of W form a band edge, spin–orbit coupling mixes them, which can brighten a weak or forbidden transition, though not one that parity forbids, and can shrink the spread between polarisations. r²SCAN misplaces the f levels of La, so the transitions from or to them are unreliable.", "The onsets share the error of HSE06's gap. In our tests on 35 oxides of early transition metals to which it gave over 4 eV, HSE06's gap was always wider than the measured one, mostly an edge of absorption, by 1.0 eV on average.", "Coordinates of k are in the reciprocal axes of the conventional cell.", "The remaining notes are on the crystal's structure and ground state.", "In a wide-gap oxide of Ti, V, Nb, Ta, Mo or W, the gap in r²SCAN is typically 0 to 15% below the measured edge of absorption, by our tests."], "values": {"refractive_index_at_long_wavelengths": 1.97, "electronic_permittivity": 3.9, "refractive_index_at_589_nm": 2.01, "refractive_index_at_589_nm_by_polarisation": {"across c": 2.02, "along c": 1.99}, "birefringence_at_long_wavelengths": 0.036, "birefringence_at_589_nm": 0.038, "abbe_number": 37, "onset_of_direct_absorption_at_1_per_μm_eV": 5.82, "onset_above_band_gap_eV": 0.11, "onset_of_direct_absorption_at_10_per_μm_eV": 6.06, "direct_absorption_at_589_nm_per_μm": 0, "efficiency_of_an_ideal_solar_cell_0.5_μm_thick_by_direct_absorption_percent": 0.0}, "measured": ["Measured on NaLa(WO4)2 (I41/a): refractive index 1.95 (single crystal, approximate, 1% Nd-doped laser crystal)."], "structure": {"cell": {"a": 5.362, "c": 11.568}, "sites": [["Na", "2a", 0, 0, 0], ["La", "2c", 0, 0.5, 0.25], ["W", "2b", 0, 0, 0.5], ["W", "2d", 0, 0.5, 0.75], ["O", "8g", 0.1449, 0.2344, 0.4132], ["O", "8g", 0.1498, 0.7375, 0.8333]], "relaxed_in": "r²SCAN", "starting_structure": "a calculated one from the Materials Project"}, "ground_state": {"method": "r²SCAN", "program": "dft", "energy_above_hull_meV_per_atom": 0, "magnetic_order": "none"}, "notes_on_the_results": {"notes": ["Every transition is moved up by 1.08 eV, which makes the least direct gap 5.77 eV, as in HSE06. The band gap in HSE06 is 5.71 eV, and without phonons nothing is absorbed between the two.", "The transition across r²SCAN's least direct gap, at the zone-boundary point k = (0, 0, 1), is weak: its Kane energy 2|p|²/m is 0.22 eV, as a mean over polarisations (0.33 across c and 0.00 along c). That is summed over the 2 transitions within about 0.03 eV of the lowest. The first transition at that point whose mean Kane energy is 1 eV or more lies 0.26 eV higher.", "Some polarisation reaches 1 per μm at 5.80 eV, and at 5.89 eV all of them do, a spread of 0.09 eV. By axis, it is first reached at 5.80 eV across c and 5.89 eV along c.", "Up to 13 eV, the mean ε₂, smoothed by 0.1 eV, has peaks of 6.9 at 6.7 eV and 5.7 at 10.5 eV."]}, "run_times": {"this_property": ["HSE06 single point with band energies (12 atoms, 32 k-points, bands at 4 k-points): 20 s on 16 vCPUs (Intel Xeon).", "r²SCAN single point with independent-particle optics (12 atoms, 128 k-points, 107 bands, k·p interpolation between the k-points): 1.8 min on 4 vCPUs (Intel Xeon).", "r²SCAN single point with independent-particle optics (12 atoms, 128 k-points, 1 k-point for the optics, 46 empty bands): 44 s on 4 vCPUs (Intel Xeon).", "Together these used 15 vCPU-minutes."]}}